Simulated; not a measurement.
{"material": "amorphous SiO₂/largely crystalline HfO₂ with an oxide layer of 75% Nb and 25% Mo", "family": "dipole layers between amorphous silica and largely crystalline hafnia", "design": {"dopant": "Mo", "codopant": "Nb", "share": 75}, "added_cations_1e14_per_cm2": {"Mo": 1.81, "Nb": 5.44}, "method": "Learned potentials made this structure. NEP89 quenched the two films, and PET-MAD relaxed them, and then, with every mass set to 25 u, melted the middle of the stack at 5000 K, held it at 3200 K for 4.5 ps, cooled it to 1400 K in 9 ps and then to 100 K, and relaxed it. r²SCAN at 500 eV (PAW, Γ point, dipole correction) then relaxed it for up to 12 steps, towards 0.12 eV/Å. Atoms tagged 0 stayed where the potentials put them, and those tagged 2 moved as one body. The undoped stacks' and crystalline oxides' values were calculated beforehand in the DFT code, with the same PAW files. A threshold shift is the vacuum step of a blank, which is the same stack with a layer of HfO₂, less this stack's.", "check_against_measurements": "This method missed its check: for six elements, differences between mean shifts were 0.32 V off, where 0.25 was allowed and predicting no change gives 0.44. That supports a large change's direction, and not its size. The other quantities are unchecked. No measured shift was compared for Mo. No measured shift was compared for Nb.", "limits": "There is no silicon channel, gate metal or fixed charge, and the layer was put at the interface by hand. The potentials have no explicit long-range electrostatics. PET-MAD's energies favour large dipoles more than r²SCAN's do, so it probably exaggerates differences between layers. The slab's free faces can set its gap. The melt's height is fixed by an assumed volume for each oxide, which the added thickness mostly repeats.", "note": "This is one small glass. Its step scatters from glass to glass by 0.6 to 1.2 V, depending on the layer, so only the mean of many is a prediction. A state's shares are as the DFT code divides it among the atoms, and another division would give other shares.", "zero_of_the_shifts": "The blank only adds HfO₂ to HfO₂, which should shift nothing, yet its vacuum step lies 0.26 ± 0.05 V from that of the stack with no layer, for an unknown cause. So the zero of these shifts is unsure by about that much, and those from the blank were mostly more negative than the measured ones. This layer's mean shift is negative from the blank and positive from the stack with no layer, so the calculation doesn't show which way it moves a threshold.", "threshold_shift_of_all_cells_V": {"mean": -0.178, "standard_error": 0.065, "cells": 124, "mean_from_the_stack_with_no_layer": 0.084}, "r2SCAN": {"vacuum_step_hafnia_less_silica_eV": -0.749, "slab_gap_eV": 2.24, "highest_filled_state_shares": {"Si": 0.0, "O": 0.95, "Hf": 0.05, "Nb": 0.0, "Mo": 0.0}, "lowest_empty_state_shares": {"Si": 0.01, "O": 0.4, "Hf": 0.01, "Nb": 0.07, "Mo": 0.52}, "threshold_shift_V": -1.092, "largest_force_left_eV_per_angstrom": 0.515, "dopants": {"Mo": {"effective_coordination_number": 3.95, "oxygen_bond_angstrom": 1.778, "share_of_its_oxygens_on_Si": 0.12, "share_of_its_oxygens_on_Hf": 0.5}, "Nb": {"effective_coordination_number": 4.74, "oxygen_bond_angstrom": 1.917, "share_of_its_oxygens_on_Si": 0.36, "share_of_its_oxygens_on_Hf": 0.4}}, "Si_O_Si_bridges": 43, "oxygens_on_one_Si": 10, "O_O_bonds": 0}, "structure_from_the_learned_potentials": {"cell_angstrom": [10.5, 10.5, 30.0], "elements": "Si O O O O Si Si O O O Si O Si O O Si Si O Si Si O O O O O O O Si O O Si O O O O O O O Si O Si Si O O Si O Si O O O O Si O O O O Si O O O Si O O Si O O Si O O Si Si Si O O O O Hf O O Hf Hf O O O O O Hf O O O O O Hf O O O Hf O O O O O O Hf O O Hf Hf Hf O O O O O Hf O O Hf Hf Hf O O Hf O O Hf O O O O Hf Hf O O Hf O Hf O Hf Hf O Hf Hf O O O Nb O O Nb O O O O Mo O Nb O O O Mo O Nb O O O O Nb O O Nb O O", "tags": "11111010010010001101010101001101001111001001101010010010000111100101101111211121121112111212112221221111212212122111111222222121212211222212222211111111111111111111111111111", "positions_angstrom": [[7.12, 3.091, 12.295], [6.037, 6.921, 11.308], [3.92, 8.172, 12.019], [7.677, 8.78, 12.63], [7.62, 4.01, 13.557], [1.683, 9.349, 5.898], [9.271, 6.647, 9.588], [3.358, 4.165, 8.494], [4.925, 0.256, 5.655], [8.457, 7.745, 10.43], [9.61, 0.079, 6.082], [5.833, 0.377, 8.122], [0.803, 2.522, 12.791], [0.012, 7.313, 8.774], [5.95, 8.423, 5.326], [5.747, 9.278, 8.392], [7.846, 1.822, 9.936], [0.784, 4.06, 12.389], [7.364, 8.308, 6.17], [4.936, 1.943, 11.014], [2.105, 6.207, 7.741], [9.72, 5.368, 14.413], [8.967, 1.576, 5.904], [8.793, 10.357, 14.378], [4.511, 8.769, 7.447], [5.302, 8.858, 9.871], [7.072, 8.589, 7.753], [4.584, 9.181, 5.853], [8.857, 0.607, 10.284], [10.125, 2.334, 13.917], [1.116, 0.447, 8.203], [2.217, 2.048, 13.38], [8.209, 4.13, 6.594], [3.106, 8.949, 5.175], [8.163, 6.229, 12.513], [2.626, 6.512, 13.771], [6.308, 1.373, 10.313], [4.359, 1.057, 12.267], [8.014, 2.541, 6.826], [8.266, 6.064, 8.495], [7.509, 7.442, 11.711], [0.682, 6.831, 7.37], [0.907, 7.991, 6.291], [10.144, 9.769, 12.088], [3.548, 1.172, 13.682], [1.533, 2.036, 8.188], [9.121, 9.226, 13.23], [8.243, 2.182, 8.398], [1.742, 5.172, 10.301], [2.145, 10.183, 7.21], [6.48, 2.259, 6.418], [10.335, 0.321, 10.868], [10.131, 0.107, 7.64], [10.202, 5.732, 6.714], [5.562, 3.274, 11.808], [7.892, 6.78, 6.001], [8.597, 5.654, 6.945], [3.987, 2.076, 7.228], [8.492, 9.428, 5.762], [9.772, 5.422, 10.508], [0.598, 5.333, 11.428], [3.821, 6.548, 9.752], [8.068, 3.096, 10.958], [5.31, 1.259, 6.859], [0.48, 10.253, 5.204], [3.75, 2.084, 9.888], [3.064, 2.584, 8.426], [0.948, 10.411, 9.741], [4.893, 7.644, 15.048], [2.675, 5.5, 9.061], [4.675, 7.577, 10.691], [8.161, 5.522, 13.949], [0.408, 3.945, 17.21], [9.237, 1.695, 16.42], [1.983, 9.26, 23.011], [7.246, 0.127, 21.159], [7.151, 9.391, 19.49], [7.605, 5.249, 17.274], [8.981, 9.26, 23.01], [3.73, 9.314, 19.474], [2.094, 6.703, 20.689], [3.733, 8.933, 24.824], [5.499, 0.166, 19.217], [3.203, 10.162, 14.23], [0.14, 0.154, 21.125], [1.978, 1.287, 22.81], [0.168, 4.041, 19.551], [1.827, 5.293, 18.972], [3.736, 5.474, 21.152], [5.482, 4.008, 23.01], [6.985, 2.656, 20.513], [8.983, 4.012, 23.013], [5.42, 6.678, 20.622], [5.396, 4.558, 15.699], [3.732, 1.241, 24.764], [0.231, 6.493, 24.775], [3.734, 10.372, 23.293], [1.996, 8.049, 19.135], [7.232, 6.492, 24.769], [1.983, 4.011, 23.008], [0.277, 5.391, 21.138], [7.29, 7.906, 20.85], [0.251, 7.936, 20.96], [5.316, 1.513, 20.708], [0.235, 3.682, 24.823], [7.303, 5.336, 21.069], [5.482, 7.787, 24.4], [0.231, 10.374, 23.294], [7.268, 4.278, 19.261], [7.231, 3.682, 24.825], [0.213, 2.709, 21.059], [0.231, 8.935, 24.823], [8.98, 1.288, 22.813], [3.666, 2.551, 20.437], [5.947, 6.478, 16.552], [8.919, 0.068, 19.21], [0.603, 6.599, 12.417], [8.919, 1.502, 20.642], [9.059, 6.841, 20.788], [8.981, 7.788, 24.401], [8.983, 6.539, 22.816], [3.733, 6.491, 24.772], [5.481, 2.536, 24.399], [5.48, 1.287, 22.814], [0.232, 1.241, 24.766], [1.985, 1.524, 20.717], [7.23, 8.933, 24.824], [1.139, 2.234, 18.861], [5.48, 6.535, 22.816], [9.12, 8.059, 18.985], [8.982, 2.536, 24.399], [1.981, 7.789, 24.404], [5.782, 2.898, 17.907], [6.867, 2.225, 15.582], [0.232, 5.126, 23.301], [5.483, 9.258, 23.008], [3.733, 5.125, 23.299], [7.233, 1.24, 24.771], [0.325, 9.381, 19.477], [7.232, 5.123, 23.298], [1.981, 6.539, 22.819], [1.982, 2.536, 24.396], [7.233, 10.374, 23.297], [3.732, 3.682, 24.824], [3.764, 0.088, 21.205], [3.741, 7.93, 20.966], [0.422, 2.131, 17.116], [9.001, 2.971, 19.103], [0.546, 9.862, 17.343], [8.512, 1.656, 14.597], [2.041, 0.021, 19.419], [3.305, 3.587, 16.994], [3.853, 6.275, 17.172], [1.829, 8.315, 15.145], [5.34, 2.905, 16.206], [7.235, 6.303, 14.978], [3.536, 8.07, 13.918], [7.263, 7.896, 17.203], [0.432, 1.682, 11.484], [9.147, 5.542, 19.163], [2.526, 5.129, 17.225], [7.39, 1.645, 13.018], [0.624, 6.692, 14.383], [5.442, 8.17, 19.136], [4.32, 1.913, 14.939], [10.161, 6.994, 16.399], [1.718, 1.355, 16.011], [8.788, 6.78, 17.504], [1.657, 5.535, 15.75], [9.879, 8.104, 14.076], [2.021, 9.905, 16.258], [5.748, 5.567, 18.943], [3.444, 9.619, 17.29]]}, "structure_after_r2SCAN": {"cell_angstrom": [10.5, 10.5, 30.0], "elements": "Si O O O O Si Si O O O Si O Si O O Si Si O Si Si O O O O O O O Si O O Si O O O O O O O Si O Si Si O O Si O Si O O O O Si O O O O Si O O O Si O O Si O O Si O O Si Si Si O O O O Hf O O Hf Hf O O O O O Hf O O O O O Hf O O O Hf O O O O O O Hf O O Hf Hf Hf O O O O O Hf O O Hf Hf Hf O O Hf O O Hf O O O O Hf Hf O O Hf O Hf O Hf Hf O Hf Hf O O O Nb O O Nb O O O O Mo O Nb O O O Mo O Nb O O O O Nb O O Nb O O", "tags": "11111010010010001101010101001101001111001001101010010010000111100101101111211121121112111212112221221111212212122111111222222121212211222212222211111111111111111111111111111", "positions_angstrom": [[7.061, 3.056, 12.26], [6.046, 6.869, 11.154], [3.961, 8.087, 12.012], [7.625, 8.729, 12.584], [7.518, 3.964, 13.54], [1.683, 9.349, 5.898], [9.289, 6.61, 9.584], [3.358, 4.165, 8.494], [4.925, 0.256, 5.655], [8.504, 7.693, 10.46], [9.61, 0.079, 6.082], [5.833, 0.377, 8.122], [0.741, 2.442, 12.748], [0.012, 7.313, 8.774], [5.95, 8.423, 5.326], [5.747, 9.278, 8.392], [7.817, 1.793, 9.92], [0.79, 3.975, 12.328], [7.364, 8.308, 6.17], [4.904, 1.873, 10.985], [2.105, 6.207, 7.741], [9.747, 5.172, 14.151], [8.967, 1.576, 5.904], [8.802, 10.273, 14.274], [4.511, 8.769, 7.447], [5.27, 8.877, 9.864], [7.072, 8.589, 7.753], [4.584, 9.181, 5.853], [8.787, 0.536, 10.245], [10.109, 2.265, 13.928], [1.116, 0.447, 8.203], [2.169, 1.889, 13.22], [8.209, 4.13, 6.594], [3.106, 8.949, 5.175], [8.008, 6.167, 12.522], [2.655, 6.302, 13.646], [6.279, 1.344, 10.278], [4.34, 0.905, 12.176], [8.014, 2.541, 6.826], [8.266, 6.064, 8.495], [7.474, 7.392, 11.671], [0.682, 6.831, 7.37], [0.907, 7.991, 6.291], [10.126, 9.669, 12.018], [3.475, 0.989, 13.554], [1.533, 2.036, 8.188], [9.104, 9.112, 13.161], [8.243, 2.182, 8.398], [1.737, 5.086, 10.255], [2.145, 10.183, 7.21], [6.48, 2.259, 6.418], [10.27, 0.255, 10.827], [10.131, 0.107, 7.64], [10.202, 5.732, 6.714], [5.49, 3.199, 11.806], [7.892, 6.78, 6.001], [8.597, 5.654, 6.945], [3.987, 2.076, 7.228], [8.492, 9.428, 5.762], [9.757, 5.334, 10.455], [0.59, 5.238, 11.363], [3.791, 6.553, 9.73], [8.004, 3.09, 10.92], [5.31, 1.259, 6.859], [0.48, 10.253, 5.204], [3.719, 2.052, 9.873], [3.064, 2.584, 8.426], [0.934, 10.394, 9.732], [4.848, 7.402, 15.066], [2.675, 5.5, 9.061], [4.672, 7.562, 10.65], [8.166, 5.442, 13.934], [0.283, 3.652, 16.994], [9.059, 1.466, 16.329], [1.806, 8.911, 22.72], [7.086, -0.227, 20.862], [7.04, 9.008, 19.028], [7.281, 5.013, 17.204], [8.805, 8.911, 22.718], [3.541, 8.972, 19.17], [1.888, 6.374, 20.406], [3.557, 8.585, 24.532], [5.35, -0.31, 18.924], [3.118, 9.979, 14.092], [-0.047, -0.181, 20.824], [1.802, 0.938, 22.518], [-0.022, 3.709, 19.313], [1.63, 4.955, 18.761], [3.53, 5.127, 20.881], [5.305, 3.659, 22.718], [6.798, 2.29, 20.263], [8.806, 3.663, 22.721], [5.178, 6.288, 20.36], [5.254, 4.467, 15.642], [3.555, 0.892, 24.472], [0.054, 6.144, 24.483], [3.557, 10.024, 23.002], [1.806, 7.72, 18.842], [7.056, 6.143, 24.478], [1.807, 3.663, 22.716], [0.071, 5.078, 20.864], [7.069, 7.528, 20.391], [0.086, 7.619, 20.708], [5.183, 1.099, 20.422], [0.058, 3.333, 24.531], [7.128, 5.002, 20.787], [5.305, 7.439, 24.108], [0.055, 10.026, 23.002], [7.094, 3.935, 19.043], [7.054, 3.333, 24.533], [0.066, 2.377, 20.804], [0.055, 8.587, 24.531], [8.803, 0.939, 22.521], [3.546, 2.175, 20.155], [5.619, 6.338, 16.882], [8.728, -0.282, 18.907], [0.627, 6.551, 12.282], [8.721, 1.135, 20.379], [8.906, 6.51, 20.471], [8.805, 7.439, 24.109], [8.807, 6.19, 22.524], [3.557, 6.143, 24.48], [5.305, 2.187, 24.108], [5.303, 0.938, 22.522], [0.055, 0.893, 24.474], [1.849, 1.2, 20.449], [7.054, 8.584, 24.532], [0.996, 1.903, 18.609], [5.303, 6.186, 22.524], [9.083, 7.699, 18.668], [8.806, 2.188, 24.107], [1.805, 7.44, 24.112], [5.585, 2.568, 17.724], [6.785, 2.178, 15.408], [0.056, 4.778, 23.009], [5.306, 8.909, 22.716], [3.556, 4.777, 23.007], [7.056, 0.892, 24.479], [0.159, 9.054, 19.201], [7.056, 4.775, 23.006], [1.804, 6.19, 22.527], [1.806, 2.188, 24.104], [7.057, 10.026, 23.005], [3.555, 3.334, 24.532], [3.614, -0.278, 20.915], [3.588, 7.588, 20.652], [0.313, 1.804, 16.872], [8.809, 2.649, 18.896], [0.419, 9.812, 17.09], [8.438, 1.562, 14.49], [1.892, -0.322, 19.165], [3.156, 3.299, 16.772], [3.499, 5.995, 17.002], [1.781, 8.089, 14.994], [5.219, 2.782, 16.029], [7.597, 6.253, 15.192], [3.544, 7.847, 13.886], [7.115, 7.755, 17.206], [0.26, 1.654, 11.446], [8.991, 5.216, 18.851], [2.26, 4.77, 16.981], [7.375, 1.574, 12.892], [0.617, 6.508, 14.234], [5.094, 7.624, 18.583], [4.258, 1.728, 14.79], [10.155, 6.673, 16.23], [1.634, 1.144, 15.732], [8.616, 6.474, 17.135], [1.547, 5.151, 15.412], [9.841, 7.954, 13.972], [1.92, 9.726, 16.02], [5.413, 5.129, 18.74], [3.332, 9.427, 17.043]]}, "run_times": ["melt and quench of 2 cells with the learned potential PET-MAD, 64 runs (173 atoms): 2,499 to 8,274 s each on 4 vCPUs (AMD EPYC, Intel Xeon).", "r²SCAN relaxation, 127 runs (173 atoms): 129 to 1,338 s each on 16 vCPUs (AMD EPYC, Intel Xeon).", "HSE06 single point, 4 runs (173 atoms): 445 to 1,099 s each on 16 vCPUs (AMD EPYC, Intel Xeon)."]}